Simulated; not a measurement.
{"formula": "WCr4Pt", "space_group": "F-43m", "property": "altermagnetism and spin splitting", "method": {"name": "r²SCAN", "program": "The DFT code and BoltzTraP2 26.3.1", "known_error": "Its classing of a given order agreed with a second analysis for all 137 antiferromagnets in our tests, and r²SCAN overstated the largest splitting by 40% in the one metal that we set against photoemission (Yang et al., arXiv:2405.12575)."}, "caution": "The crystal's structure or ground state is in some doubt; see the notes after the results.", "values": {"is_altermagnet": true, "largest_spin_moment_within_a_sphere_μB": 0.61, "wave_type": "d", "mean_splitting_in_the_top_1_eV_of_filled_states_eV": 0.123, "mean_splitting_in_the_bottom_1_eV_of_empty_states_eV": 0.14, "largest_splitting_in_those_filled_states_eV": 0.786, "largest_spin_polarisation_of_a_current_percent": 18, "is_clearly_below_other_sorts_of_order": false, "best_other_order_less_best_altermagnet_meV_per_magnetic_atom": 1.8}, "structure": {"cell": {"a": 6.73}, "sites": [["W", "4a", 0, 0, 0], ["Cr", "16e", 0.6263, 0.6263, 0.6263], ["Pt", "4c", 0.25, 0.25, 0.25]], "relaxed_in": "r²SCAN", "starting_structure": "a calculated one from the Alexandria database"}, "ground_state": {"method": "r²SCAN", "program": "dft", "energy_above_hull_meV_per_atom": 332, "magnetic_order": "antiferromagnetic", "kind_of_order_is_decided_in_this_method": false}, "notes_on_the_results": {"notes": ["In the calculated order, spins are opposed in 2/3 of the Cr–Cr pairs at 2.35 Å and in 2/3 at 2.40 Å. The real crystal's pattern can be another.", "It is an altermagnet, of d-wave type. No translation or inversion takes one spin's atoms to the other's, but a fourfold rotoinversion does. So the two spins' bands are split, with a sign that changes across two surfaces through Γ. Of the orders that were searched, the best that isn't an altermagnet lies within 4 meV per Cr of it, which is too close to rank. An order that alternates from cell to cell is no altermagnet. For each of the 3 distinct ways to double the cell, the one that is most like this order was also run, with no atom moved from this order's own relaxed structure. The lowest of those, which alternates across the (100) planes, lies 4.5 meV per Cr higher. Its moments died away in that run. Of the others, 1 couldn't be compared, since it turned into an altermagnet as the electrons converged. One more start in a doubled cell had only some of the spins alternate. Its cell and atoms were relaxed, after which its last run ends as an altermagnet, and isn't counted. The energy that is given for the best other order counts the lowest of the doubled cells too.", "The splittings leave out spin–orbit coupling, and are between each band and the same band of the other spin at its k-point. A mean splitting is over a mesh of 1,009 k-points that is skewed to keep off the planes where symmetry allows no splitting. The largest splitting found in the top 1 eV of the filled states is 0.79 eV, between −0.64 and +0.14 eV from the Fermi level, at L. Bands are paired in order of energy, which understates a splitting where they cross. By BoltzTraP2, at 300 K and with one relaxation time for both spins, a current is polarised by up to 18%, one way along [0 1 1] and the other way along [0 1 −1].", "The remaining notes are on the crystal's structure and ground state.", "The magnetic order is undecided, since the lowest states are too close to rank with confidence. DFT often gives a metal weak moments that the real one lacks, so this one's may not be real.", "In its magnetic order, a distortion strains the crystal by up to 0.6%, which is averaged out in the structure that is given."]}, "run_times": {"this_property": ["r²SCAN single point with band energies (6 atoms, 1,152 k-points, bands at 504 k-points, spin-polarised): 40 s on 16 vCPUs (Intel Xeon).", "BoltzTraP2, band interpolation and Boltzmann transport for one spin (6 atoms, 7 bands, 428 irreducible k-points): 3 s on 16 vCPUs (Intel Xeon).", "r²SCAN single point, 5 runs (spin-polarised): from 37 s (6 atoms, 8×8×8 k-mesh) to 93 s (12 atoms, 256 k-points) on 4 vCPUs (Intel Xeon), summing to 6.3 min.", "r²SCAN single point (12 atoms, 256 k-points, spin-polarised): 95 s on 16 vCPUs (Intel Xeon).", "r²SCAN relaxation, with its SCF unconverged (12 atoms, 256 k-points, spin-polarised): 5.8 min on 16 vCPUs (Intel Xeon).", "r²SCAN relaxation (12 atoms, 256 k-points, spin-polarised, 3 steps): 24 min on 16 vCPUs (Intel Xeon).", "r²SCAN single point (12 atoms, 256 k-points, spin-polarised): 1.7 min on 4 vCPUs (Intel Xeon).", "Together these used 9.0 vCPU-hours."]}}